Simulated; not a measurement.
{"fragment": "Al(CH3)2", "formula": "AlC2H6", "covered_by": "(Cp)*, 6 in the cell, or 3.0 a nm²", "abbreviations": {"Cp": "cyclopentadienyl, C5H5"}, "face": "Al₃Sc(111)", "about": "Part of a network of reactions for the thermal atomic layer deposition of Al3Sc on itself. The slab was cut from the crystal at rev-vdW-DF2's lattice (a = 4.094 Å), and is 7.3 Å thick, with its lowest 50% of atoms held and Al and Sc outermost. In rev-vdW-DF2 it had the lowest surface energy of 9 endings of 5 low-index faces that aren't polar, each in its smallest cell, at chemical potentials midway between those of the film's equilibria with its two neighbouring solids. In rev-vdW-DF2's tests of this slab with Cl, CO and an adatom, a finer k-mesh than the energies' moved an energy of adsorption by up to 0.03 eV (2.3%), a wider cell (where the site was the same) by 0.04 eV (2.8%), and more held layers by 0.11 eV (7.6%), where the percentages are of those energies' mean size.", "method": "Plane-wave PAW DFT in our DFT code. rev-vdW-DF2 made the structures and vibrations, from starts that learned potentials proposed, and r²SCAN+rVV10, optB88-vdW and RPBE are single points on those structures. optB88-vdW is close kin to rev-vdW-DF2, so their agreement shows little. RPBE has no dispersion, so it binds large fragments too weakly, to the slab and to each other. A star marks what is adsorbed. Energies are electronic, with no zero-point energy unless they say so. PET-MAD ran with D3 dispersion. The slab is Al84Sc28, with its lowest 56 atoms held, in a cell of 2.03 nm² by 25 Å, with a dipole correction. Its k-mesh is 2×2 shifted for structures and 2×2 shifted for energies, which are extrapolated from a Gaussian smearing of 0.2 eV. Each energy had a search for lower electronic states. rev-vdW-DF2's also tested for a magnet, and the other methods have spin only where it found one. In a bond or a structure the slab's atoms are marked (s) and the layer's (l), and z is from the slab's highest atom under the layer alone. Atoms count as bonded within 1.22 times the sum of their covalent radii plus 0.1 Å, and hollows of different stacking aren't told apart. Wavenumbers are with the slab held still, so by the reduced mass the stretch of a bond to one of its atoms is too low, by up to about half where that atom is much the lighter. The layer is held still too, so the stretch of a heavy atom's bond to one of its light atoms can be several times too low. The layer's copies are spectators, and whatever the equation names is added to them. Every structure has that same count, which stay whole on the slab but are arranged anew, and its energy is taken against the layer alone, as its own search arranged it, which needn't be the lowest way. What is added can squeeze the spectators into the rest of a small cell, which can cost more than on a wide face at this coverage. Only a metal atom that is added, bare or in a complex, may bond to spectators, and not if one of its ligands is their like. Any other bond to one counts as another species, and so as another step. Whether such a layer would form, or last at a process's temperature, isn't tested here.", "the_layer_alone_in_rev-vdW-DF2": {"copies_by_their_bonds": {"C to 1 Sc (×5)": 6}, "it_rebuilds_the_face": "It moves atoms of the slab by up to about 1.3 Å."}, "known_errors": ["Against 9 binding energies of H, O and small molecules on Ru, Rh and Ir, derived from measurements, the mean absolute error was 0.33 eV (29% of the mean size) in rev-vdW-DF2, 0.49 (43%) in r²SCAN+rVV10, 0.33 (29%) in optB88-vdW and 0.29 (25%) in RPBE. In rev-vdW-DF2, all of them were too strong. RPBE's error is mostly that of NH₃ and two alkanes, which it binds too weakly or not at all. In rev-vdW-DF2, 7 differences between them of over 0.2 eV (0.61 on average) were 25% off, and 100% had the right sign. So rev-vdW-DF2 missed our pass mark (0.2 eV and 25%, with differences under 50% off and 85% right in sign). Trends between faces are barely tested. No measured case had a halogen, a precursor or a large ligand, or was on Mo or a compound.", "In all 26 whole reactions that were checked against tabulated enthalpies (of metal halides, carbonyls and RuO₄), all four methods put the way from the gaseous precursor to the film too far uphill, by a mean 1.6 to 1.9 eV a molecule (47% to 57% of the mean size). Their spread doesn't show this error, and how it's shared among the steps is unknown.", "That check is of clean faces. Among spectators only two values were checked, water's binding among O on Ru and CO's barrier to burning among O on Rh (with 0.44 of a layer, against the measured 0.5), and the mean absolute error was 0.18 eV (20% of the mean size) in rev-vdW-DF2, 0.33 (37%) in r²SCAN+rVV10, 0.18 (21%) in optB88-vdW and 0.27 (30%) in RPBE. These are too few for a pass.", "A lower arrangement may exist. A fragment that is no step's reactant has seldom had such a start.", "Of 161 random states and tops on covered faces, a search twice as long from another seed found one lower by over 0.1 eV for 29 (18%), by 1.12 eV at most, and only a higher one for 25. It found one for 1 of the 2 that had none.", "In 14 random cases with no spin in the narrower cells, VASP's r²SCAN+rVV10 gave the saddles' heights over their two ends within 0.008 eV of this program's on average (1.0% of their mean size), and 0.04 eV at worst."], "search": "The learned potential PET-MAD relaxed 126 starts, and then 64 changes to the lowest. Some were set aside, as it broke up (4 starts). Another learned potential relaxed the lowest again. DFT relaxed 4 of the proposed structures.", "reaction": "Al(solid) + 2 CH4(g) → Al(CH3)2* + H2(g)", "its_energy_eV": {"covered": {"rev-vdW-DF2": 0.57, "r²SCAN+rVV10": 0.64, "optB88-vdW": 0.36, "RPBE": 1.58, "range": "1.22 eV, 155% of their mean size (0.28 eV without RPBE)", "signs": "agree"}, "clean": {"rev-vdW-DF2": 0.29, "r²SCAN+rVV10": 0.33, "optB88-vdW": 0.14, "RPBE": 0.91}}, "rise_from_the_clean_face_eV": {"rev-vdW-DF2": 0.28, "r²SCAN+rVV10": 0.31, "optB88-vdW": 0.22, "RPBE": 0.66, "range": "0.44 eV, 120% of their mean size (0.09 eV without RPBE)", "signs": "agree"}, "in_rev-vdW-DF2": {"bonded": "Al to 2 Al and 1 Sc; C to 1 Sc", "bonded_on_the_clean_face": "Al to 2 Al and 1 Sc; C to 1 Sc", "bonds_to_the_slab_Å": {"Al1–Al(s)": [2.73, 2.73], "Al1–Sc(s)": [2.77], "C2–Sc(s)": [2.67]}, "own_bonds_Å": {"Al1–C2": 2.03, "C2–H3": 1.1, "C2–H4": 1.11, "C2–H5": 1.1, "Al1–C6": 1.98, "C6–H7": 1.09, "C6–H8": 1.1, "C6–H9": 1.1}, "bader_charge_e": -0.19, "bader_charges_e": {"Al1": 1.32, "C2": -0.75, "H3": -0.0, "H4": -0.05, "H5": -0.0, "C6": -0.69, "H7": -0.01, "H8": -0.0, "H9": -0.0}, "work_function_eV": {"the_layer_alone": 4.02, "with_it": 4.05}, "wavenumbers_cm-1": "114 120 121 154 169 184 202 240 273 516 582 606 631 635 708 1179 1208 1344 1398 1403 1410 2818 2925 2928 2969 2982 3063", "to_the_nearest_spectators_Å": ["H7–H(l) 2.09", "H4–H(l) 2.48", "H3–H(l) 2.53"], "structure_Å": "Al1 0.00 0.00 0.99; C2 0.64 -1.87 1.47; H3 -0.15 -2.24 2.15; H4 0.88 -2.74 0.82; H5 1.54 -1.69 2.08; C6 -0.28 0.80 2.78; H7 -0.49 1.87 2.85; H8 0.62 0.60 3.38; H9 -1.11 0.27 3.28; Sc(s) 0.55 -1.61 -1.19; Al(s) 1.15 1.27 -1.12; Al(s) -1.70 0.26 -1.13; H(l) -2.00 2.81 1.75; H(l) 2.97 -3.93 1.44; H(l) -2.52 -2.67 1.39"}, "notes": ["Some of the clean face's values are from a cell of another width."], "notes_on_the_results": {"doubts": ["Al(CH3)2*, with the layer, moves an atom of the slab by about 1.31 Å, so it doesn't simply lie on the face as that was cut."]}, "run_times": ["a search for a fragment's layers with the learned potential PET-MAD (192 atoms): 4,096 s on 16 vCPUs (AMD EPYC).", "anneals by molecular dynamics, and relaxations with a learned potential, and not DFT (172 atoms): 144 s on one shared H100.", "relaxations with a learned potential, and not DFT, 2 runs (172 to 181 atoms): 3 to 4 s each on one shared H100.", "rev-vdW-DF2 relaxation of a slab in our DFT code, 9 runs (172 to 181 atoms): 218 to 784 s each on 16 vCPUs (AMD EPYC, Intel Xeon).", "rev-vdW-DF2 single point on a slab in our DFT code, with a search for lower electronic states, 3 runs (172 to 181 atoms): 57 to 324 s each on 16 vCPUs (AMD EPYC, Intel Xeon).", "a search for a fragment's poses with the learned potential PET-MAD (121 atoms): 656 s on 16 vCPUs (AMD EPYC).", "a search for a fragment's poses among spectators with the learned potential PET-MAD (181 atoms): 1,871 s on 16 vCPUs (Intel Xeon).", "r²SCAN+rVV10 single point on a slab in our DFT code, with a search for lower electronic states, 2 runs (172 to 181 atoms): 101 to 126 s each on 16 vCPUs (AMD EPYC).", "optB88-vdW single point on a slab in our DFT code, with a search for lower electronic states, 2 runs (172 to 181 atoms): 57 s each on 16 vCPUs (AMD EPYC).", "RPBE single point on a slab in our DFT code, with a search for lower electronic states, 2 runs (172 to 181 atoms): 31 to 45 s each on 16 vCPUs (AMD EPYC).", "rev-vdW-DF2 force constants of an adsorbate by finite differences in our DFT code, 2 runs (181 atoms): 959 to 989 s each on 16 vCPUs (AMD EPYC, Intel Xeon)."]}